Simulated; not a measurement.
{"molecule": "ZnMe2(OMe2)", "what": "The cross section and rate for the ionisation of (dimethyl ether)dimethylzinc by electrons, with its polarisability, in the gas", "formula": "C4H12OZn", "ligands": {"Me": "methyl", "OMe2": "dimethyl ether"}, "about": "Each species is calculated as one molecule in vacuum, in its lowest form found. Molecules are chosen to fill series, and some have never been made.", "series": ["The ions of Zn(OMe2)X2, in the gas", "The ions of ZnMe2L (L neutral), in the gas"], "method": {"structure": "The lowest form found of the neutral, a singlet, from starts that the learned potential OrbMol-v2 proposed. It was relaxed in ωB97X-D3(BJ), in PySCF.", "cross_section": "The binary-encounter-Bethe (BEB) model of Kim and Rudd (Phys. Rev. A 50, 3954), a formula with no fitted constant, on the binding and kinetic energies of Hartree–Fock orbitals from PySCF 2.15.1. Those are in def2-TZVP. The level with the largest share (100%) of the orbital that ωB97X-D3(BJ)'s ion lacks is moved to ωB97M-V's vertical ionisation energy, as is any that lies above that, and the others keep Hartree–Fock's energies, which are often too deep. The rates depend strongly on those levels, so they're rougher than the peak. It's the total over all the ions that a collision gives, but leaves out excitation followed by autoionisation. Orbitals of like energies are listed together. Atoms beyond Ne have that basis uncontracted, and SBKJC core potentials, after Huo and Kim (Chem. Phys. Lett. 319, 576). Ionisation from those cores is left out.", "on_G₀W₀'s_levels": "The same sum, on ωB97X-D3(BJ)'s orbitals in that basis, with their binding energies from PySCF's G₀W₀ (density-fitted, by analytic continuation), and with no level moved. Each estimates a band of the photoelectron spectrum, without spin–orbit coupling, though beyond about 20 eV a real band often breaks up into satellites. Levels that DFT puts deeper than 40 eV only keep DFT's energies, and are marked so. A level's make-up is Löwdin's, in the free atoms' orbitals.", "dipole_and_polarisability": "ωB97M-V without its VV10 term, in PySCF, with all electrons in x2c-TZVPPall and diffuse functions. The polarisability is the electronic part alone, from the dipole in small static fields."}, "checks_against_measurements": ["On 13 measured peak cross sections of main-group molecules (etchants, CO2 and halides of Si, Ga, Ge and Sn), BEB on Hartree–Fock's levels is off by a mean of 1.54 Å² (20.6%), and it misses the limits that were set beforehand (20% in values, 50% in their differences, and 85% of those with the right sign). Its mean signed error is -9.8%, and its largest is 3.71 Å². Its differences between related molecules are 38% off, and 10 of the 11 that are clearly not zero have the right sign. On those 13, BEB on G₀W₀'s levels is off by 22.7%, and misses the limits too. On 7 more (alcohols, oxides of nitrogen and C2H2), which are too few to judge, the two are off by 12.5% and 20.6%, or 16.1% and 19.5% with a rough value for SiMe4.", "The rates, and the cross sections away from the peak, aren't checked.", "On 240 measured photoelectron bands up to 20 eV, of 50 small closed-shell molecules with no metal (matched in order), G₀W₀ is off by a mean of 0.24 eV (1.6%) and at most 1.0 eV, which passes the limit of 3% that was set beforehand. On 58 measured first bands of closed shells, many with heavy atoms, G₀W₀ is off by a mean of 0.15 eV (1.3%) and at most 0.5 eV, which passes the limit of 3% that was set beforehand. Radicals' aren't checked.", "On 16 measured polarisabilities (of hydrides, halides, three metallocenes and OsO4), ωB97M-V is off by a mean of 0.31 Å³ (3.6%), which passes the limit of 6% that was set beforehand, as do its trends. It had no case like this one, so this counts as unchecked."], "vertical_ionisation_energy_eV": {"ωB97M-V": 8.85, "PBE0-D3(BJ)": 8.59, "r²SCAN-D4": 8.5, "B2GP-PLYP-D3(BJ)": 8.71, "CCSD(T)": 8.83}, "Hartree–Fock_orbitals_[binding_eV,kinetic_eV,electrons]": [[9.3, 31.3, 2, "moved to the ionisation energy"], [10.8, 39.6, 2], [12.4, 52.7, 2], [13.5, 31.6, 4], [13.7, 25.2, 4], [14.2, 45.4, 2], [14.9, 33.1, 2], [15.4, 28.0, 2], [18.0, 45.2, 2], [18.4, 50.2, 2], [18.6, 38.3, 2], [20.1, 280.1, 4], [20.4, 294.7, 6], [23.8, 33.7, 2], [24.3, 44.2, 4], [26.9, 40.5, 2], [38.2, 68.1, 2], [104.8, 151.2, 6], [157.1, 79.2, 2], [305.6, 436.0, 8], [560.3, 794.4, 2]], "BEB_cross_section_Å²": {"10 eV": 0.207, "12 eV": 0.688, "15 eV": 2.0, "20 eV": 5.29, "30 eV": 10.4, "50 eV": 14.9, "70 eV": 16.1, "100 eV": 15.9, "200 eV": 13.1, "500 eV": 8.04, "1000 eV": 5.01}, "its_peak": {"eV": 80, "Å²": 16.2}, "BEB_rate_coefficient_for_Maxwellian_electrons_m³_per_s": {"kT = 2 eV": {"value": 3.9e-16, "with_the_methods'_highest_and_lowest_ionisation_energies": [3.9e-16, 4.6e-16]}, "kT = 3 eV": {"value": 3e-15, "with_the_methods'_highest_and_lowest_ionisation_energies": [3e-15, 3.3e-15]}, "kT = 5 eV": {"value": 2e-14, "with_the_methods'_highest_and_lowest_ionisation_energies": [2e-14, 2.1e-14]}, "kT = 10 eV": {"value": 1e-13, "with_the_methods'_highest_and_lowest_ionisation_energies": [1e-13, 1.1e-13]}}, "on_G₀W₀'s_levels": {"G₀W₀_levels_[binding_eV,kinetic_eV,electrons,make-up]": [[8.9, 33.4, 2, "87% C 2p"], [10.3, 56.7, 2, "52% C 2p, 23% Zn 4s"], [11.0, 56.9, 2, "67% O 2p, 22% H 1s"], [12.8, 48.0, 4, "53% C 2p, 38% H 1s"], [13.1, 26.5, 4, "58% C 2p, 38% H 1s"], [13.1, 50.8, 2, "36% O 2p, 27% C 2p"], [14.2, 38.1, 2, "54% C 2p, 36% H 1s"], [14.7, 28.8, 2, "59% C 2p, 38% H 1s"], [15.7, 278.7, 10, "91% Zn 3d"], [16.9, 36.7, 2, "47% C 2p, 28% O 2p"], [16.9, 49.3, 2, "40% C 2p, 35% O 2p"], [17.1, 54.5, 2, "38% C 2p, 30% O 2p"], [21.0, 33.9, 2, "54% C 2s, 44% H 1s"], [21.3, 37.9, 2, "51% C 2s, 39% H 1s"], [21.9, 42.9, 2, "36% H 1s, 33% C 2s"], [24.1, 42.1, 2, "47% C 2s, 28% H 1s"], [32.6, 68.3, 2, "60% O 2s"], [89.3, 150.5, 6, "100% Zn 3p", "DFT's"], [136.5, 78.8, 2, "99% Zn 3s", "DFT's"], [279.7, 435.6, 8, "100% C 1s", "DFT's"], [523.9, 793.8, 2, "100% O 1s", "DFT's"]], "BEB_cross_section_Å²": {"10 eV": 0.183, "12 eV": 0.748, "15 eV": 2.38, "20 eV": 6.03, "30 eV": 11.6, "50 eV": 16.4, "70 eV": 17.6, "100 eV": 17.5, "200 eV": 14.5, "500 eV": 8.98, "1000 eV": 5.62}, "its_peak": {"eV": 80, "Å²": 17.7}, "BEB_rate_coefficient_for_Maxwellian_electrons_m³_per_s": {"kT = 2 eV": 4.4e-16, "kT = 3 eV": 3.4e-15, "kT = 5 eV": 2.2e-14, "kT = 10 eV": 1.2e-13}, "agreement": "Its first level, at 8.92 eV, is 1% above ωB97M-V's vertical ionisation energy. Its peak is 10% above that on Hartree–Fock's levels, and its rate at kT = 3 eV is 13% above theirs."}, "in_ωB97M-V": {"dipole_moment_D": 3.19, "mean_polarisability_Å³": 12.8}, "atoms_in_ωB97X-D3(BJ)_Å": "Zn 0.000 0.000 0.000; C -0.727 -0.527 1.745; H -1.813 -0.344 1.808; H -0.570 -1.601 1.948; H -0.259 0.035 2.573; C 0.208 0.665 -1.835; H 0.908 1.517 -1.887; H -0.751 1.011 -2.256; H 0.593 -0.117 -2.513; C 3.276 -0.398 -0.561; O 2.242 -0.580 0.393; C 2.708 -1.119 1.618; H 2.818 0.017 -1.467; H 3.760 -1.362 -0.801; H 4.040 0.303 -0.179; H 3.172 -2.110 1.458; H 1.841 -1.223 2.282; H 3.451 -0.446 2.084", "run_times": ["ωB97X-D3(BJ) relaxations of a neutral species, with its vibrations, and its single points in four functionals and with spin–orbit coupling, and its ions at that structure, its Hartree–Fock orbitals and its dipole in small fields, in PySCF (18 atoms): 451 s on 8 vCPUs (AMD EPYC).", "ωB97X-D3(BJ) single points of a neutral and its cation, with the neutral's Hartree–Fock orbitals and G0W0 levels, in PySCF (18 atoms): 106 s on 4 vCPUs (Intel Xeon)."]}